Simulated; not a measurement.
{"formula": "NbBr5", "space_group": "P-1", "property": "the paramagnet's gap, local moments and mass enhancement, from its d electrons' repulsion", "method": {"name": "DFT+DMFT, starting from the crystal as relaxed in r²SCAN+rVV10", "program": "w2dynamics 1.1.5; Quantum ESPRESSO 7.5; TRIQS 4.0.2", "settings": {"double_counting": "following", "kelvin": 600, "anion_u": true}, "run_in": "r²SCAN+DMFT at 600 K", "by_quantity": ["band gap: r²SCAN+DMFT at 600 K, paramagnetic"], "in_general": "Dynamical mean-field theory solves open d shells' density–density repulsion by quantum Monte Carlo, without magnetic order, spin–orbit coupling or correlations between atoms. It starts from DFT, with a fixed U lowering anions' p levels. U is from linear response (±0.5 eV), and J 70% of the atom's. Gaps are mostly within 1 eV of measurement (Fe₂O₃'s is nearly doubled), γ within about threefold. Some Mott insulators stay metallic. Its bands are r²SCAN's, or PBEsol's if that loop fails, lets a d count run away or loses a high spin. In our tests its gaps on r²SCAN's and PBEsol's bands differed by up to about 0.8 eV, either way. On r²SCAN's its γ was lower in 9 of 10 metals, typically by 15%, and so further below measurement in 8. On r²SCAN's bands over a third of the high-spin oxides of Mn, Fe and Co didn't settle, and so got no values. On PBEsol's, the fluoride MnF₂'s gap is 2 to 4 eV too narrow. Quantum ESPRESSO gives the bands and U. TRIQS gives the orbitals and lattice sums, and w2dynamics the Monte Carlo, which TRIQS repeats. Our own scripts run the loop, fit the self-energy, and derive gaps, masses and γ.", "caveats": ["A broad band may give none, though it holds many states. The gap is found from a self-energy that is continued from imaginary frequencies, so gaps that differ by under about 0.4 eV may differ only by noise.", "Hund's coupling, the double counting and the use of a U on anions were chosen here to suit measured gaps, masses and heat capacities, perhaps including this crystal's."]}, "notes": ["DFT+DMFT of the paramagnet at 600 K, by w2dynamics and TRIQS on Quantum ESPRESSO's r²SCAN bands without spin (with a GGA's pseudopotentials). The p levels are lowered by a fixed U, from linear response in other compounds: 3 eV on Br. The d shells have U from linear response in PBEsol and J at 70% of the free atom's: 3.0 and 0.48 eV for Nb."], "values": {"paramagnet's_state_by_DMFT_(insulator_semimetal_bad_metal_damped_metal_or_Fermi_liquid)": "insulator", "paramagnet's_gap_by_DMFT_in_eV": 2.0, "magnetic_ions'_share_of_the_states_at_the_poorer_edge_of_the_gap_by_DMFT_taken_as_0_if_there_is_no_gap_or_a_wide_band_sets_it_in_%": 0, "mass_enhancement_by_DMFT": null, "electronic_heat_capacity_coefficient_γ_by_DMFT_per_formula_unit_in_mJ/(mol_K²)": null, "paramagnet's_largest_lasting_local_moment_along_one_axis_by_DMFT_in_μB": 0.1, "largest_instantaneous_local_moment_along_one_axis_by_DMFT_in_μB": 1.58}, "structure": {"cell": {"a": 6.485, "b": 7.067, "c": 9.614, "alpha": 108.93, "beta": 90.89, "gamma": 116.15}, "sites": [["Nb", "2i", 0.1073, 0.2225, 0.2236], ["Br", "2i", 0.0763, 0.8139, 0.5621], ["Br", "2i", 0.1236, 0.6156, 0.8516], ["Br", "2i", 0.2479, 0.1873, 0.9547], ["Br", "2i", 0.3105, 0.0051, 0.2484], ["Br", "2i", 0.4559, 0.5861, 0.3348]], "relaxed_in": "r²SCAN+rVV10", "starting_structure": "a measured one from the Crystallography Open Database"}, "notes_on_the_results": {"notes": ["The paramagnet is an insulator, with a gap of 2.0 eV, where the bands have a gap of 1.9 eV. In their nearest 0.5 eV, the main bodies of states are 2% Nb d on the filled side and 70% Nb d on the empty one.", "Nb's d shell holds 3.28 electrons with its share of the bonds (3.41 in the bands), and that number fluctuates by ±1.13. Electrons in each orbital: t₂g 0.57; t₂g 0.59; t₂g 0.60; eg 0.74; eg 0.77.", "Nb's moment is 1.58 μB at any instant, as a root mean square along one axis, and 0.05 μB of that lasts rather than being screened. Its d states peak at about −4.0, +1.3 and +4.0 eV from the middle of the gap. Peaks that lie over 1 eV away are rough, and may merge. A broad band may give none, though it holds many states. The gap is found from a self-energy that is continued from imaginary frequencies, so gaps that differ by under about 0.4 eV may differ only by noise."]}, "run_times": {"this_calculation": ["Quantum ESPRESSO, DFPT@PBEsol linear-response Hubbard U with its ground state (12 atoms, 1 perturbed atom, coarse k- and q-meshes): 2.2 min on 16 vCPUs (Intel Xeon)."]}}